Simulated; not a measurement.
{"formula": "V4MoRu3", "space_group": "Pmmm", "property": "relaxed structure and formation energy", "method": {"name": "r²SCAN", "program": "dft", "known_error": "On magnetic metals in our tests, it missed measured formation enthalpies by 0.08 eV per atom and volumes by 2% on average. Its competing phases and elements may have used any of our builds. Put on one zero, their energies agreed within 0.13 meV per atom in nine of ten, but about one magnetic run in fifty ended in another state."}, "notes": ["A learned potential took the relaxation's first steps, and DFT finished it. No distortion of lower symmetry was looked for, except any that an order of spins or orbitals brings, so the crystal may be unstable against one.", "The hull is built from a list of measured and predicted phases of these elements, in the same method. Most of those were relaxed by a learned potential and then loosely by DFT, which in a few left the potential's cell as it was.", "In our tests the cohesive energies of 22 transition metals missed by 0.4 eV per atom on average, and a compound carries its elements' errors in proportion.", "The states at the Fermi level are averaged over about 0.1 eV.", "A label such as V1 counts that element's sites, in the structure's order.", "The formation energy is relative to bcc V, bcc Mo and hcp Ru.", "Our list of phases has no other structure of this formula, so none was compared."], "caution": "Some of these results are doubtful; see the notes after them.", "structure": {"cell": {"a": 3.007, "b": 4.25, "c": 8.503}, "sites": [["V", "1a", 0, 0, 0], ["V", "1c", 0, 0, 0.5], ["V", "2r", 0, 0.5, 0.2467], ["Mo", "1f", 0.5, 0.5, 0], ["Ru", "1h", 0.5, 0.5, 0.5], ["Ru", "2s", 0.5, 0, 0.2557]], "relaxed_in": "r²SCAN", "before_relaxation": {"source": "a calculated one from the Alexandria database", "space_group": "Pmmm", "cell": {"a": 3.022, "b": 4.28, "c": 8.56}, "sites": [["V", "1a", 0, 0, 0], ["V", "1c", 0, 0, 0.5], ["V", "2r", 0, 0.5, 0.2452], ["Mo", "1f", 0.5, 0.5, 0], ["Ru", "1h", 0.5, 0.5, 0.5], ["Ru", "2s", 0.5, 0, 0.2559]]}}, "values": {"formation_energy_eV_per_atom": -0.311, "energy_above_hull_meV_per_atom": 8, "cohesive_energy_eV_per_atom": 5.71, "band_gap_eV": 0.0, "states_at_fermi_level_per_eV_per_atom": 0.9, "unenhanced_sommerfeld_coefficient_mJ_per_K2_per_mol_of_atoms": 2.13, "density_g_per_cm3": 9.21, "volume_Å3_per_atom": 13.58, "magnetic_order": "ferromagnetic", "kind_of_order_is_decided_in_this_method": true, "net_moment_μB_per_formula_unit": 1.35, "dimensions_of_bonding": 3, "is_polar": false, "nearest_neighbours_Å": {"V–Ru": 2.56, "V–Mo": 2.58}, "neighbours": {"V1": "4 Mo at 2.60 Å, 4 Ru at 2.64 Å and 6 V (4 at 2.99 and 2 at 3.01 Å)", "V2": "8 Ru (4 at 2.56 and 4 at 2.60 Å) and 6 V (2 at 3.01 and 4 at 3.03 Å)", "V3": "2 Mo at 2.58 Å, 6 Ru (4 at 2.60 and 2 at 2.63 Å) and 6 V (2 at 2.99, 2 at 3.01 and 2 at 3.03 Å)", "Mo": "8 V (4 at 2.58 and 4 at 2.60 Å), 2 Mo at 3.01 Å and 4 Ru at 3.04 Å", "Ru1": "8 V (4 at 2.60 and 4 at 2.63 Å) and 6 Ru (4 at 2.97 and 2 at 3.01 Å)", "Ru2": "8 V (2 at 2.56, 4 at 2.60 and 2 at 2.64 Å), 4 Ru (2 at 2.97 and 2 at 3.01 Å) and 2 Mo at 3.04 Å"}, "lowest_mixture_of_other_formulas": [{"formula": "V2MoRu", "space_group": "Fm-3m", "share_of_atoms": 0.5, "formation_energy_eV_per_atom": -0.309, "structure_is_from": "the Materials Project"}, {"formula": "V5Ru3", "space_group": "Cmmm", "share_of_atoms": 0.25, "formation_energy_eV_per_atom": -0.367, "structure_is_from": "Alexandria"}, {"formula": "V3Ru5", "space_group": "Pbam", "share_of_atoms": 0.25, "formation_energy_eV_per_atom": -0.29, "structure_is_by_analogy": true}], "energy_above_that_mixture_meV_per_atom": 8}, "notes_on_the_results": {"notes": ["The relaxed crystal is itself among the listed phases, one from Alexandria.", "DFT often gives a metal weak moments that the real one lacks, so this one's may not be real."]}, "run_times": {"relaxation_and_ground_state": ["The learned potential PET-OMat, first guess at the structure, which DFT may not use (8 atoms): 8 s on 4 vCPUs (AMD EPYC).", "r²SCAN single point, 12 runs (8 atoms): from 12 s (420 k-points, light settings) to 30 s (420 k-points, spin-polarised, light settings) on 4 vCPUs (AMD EPYC), summing to 4.1 min.", "r²SCAN single point, 6 runs (spin-polarised): from 10 s (16 atoms, 224 k-points, light settings) to 59 s (16 atoms, 400 k-points) on 16 vCPUs (AMD EPYC), summing to 2.9 min.", "r²SCAN relaxation, 3 runs (spin-polarised, 4 steps): from 13 s (8 atoms, 324 k-points) to 45 s (16 atoms, 400 k-points) on 16 vCPUs (AMD EPYC), summing to 78 s.", "r²SCAN single point, 12 runs (16 atoms, spin-polarised, light settings): from 71 s (224 k-points) to 4.3 min (210 k-points) on 16 vCPUs (AMD EPYC), summing to 29 min.", "r²SCAN single point with band energies (8 atoms, 800 k-points, bands at 342 k-points, spin-polarised): 22 s on 16 vCPUs (AMD EPYC).", "Together these used 9.1 vCPU-hours."]}}